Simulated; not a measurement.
{"formula": "Ti4SnC2", "space_group": "R-3m", "property": "magnetic ground state among collinear orders", "method": {"name": "r²SCAN", "program": "dft", "known_error": "On metals with no moment on V to Ni or in an f shell in our tests, it told rightly whether a magnet has a net moment or is an antiferromagnet in 4 of 7, gave moments to 7 of 18 that have no magnetic order, and made weak magnets' moments several times too large. Its competing phases and elements may have used any of our builds. Put on one zero, their energies agreed within 0.13 meV per atom in nine of ten, but about one magnetic run in fifty ended in another state."}, "notes": ["The moments are spins alone, and a site's is that within a sphere whose radius is about 0.4 of its atom's shortest bond.", "A label such as Ti1 counts that element's sites, in the structure's order.", "The values with spin–orbit coupling rest on a further run, with no atom moved and the spins started along c. All the others leave it out.", "The polarisation is averaged over about 0.1 eV."], "caution": "Some of these results are doubtful; see the notes after them.", "values": {"magnetic_order": "ferromagnetic", "kind_of_order_is_decided_in_this_method": false, "net_moment_μB_per_formula_unit": 0.29, "magnetisation_T": 0.034, "site_moments_μB": {"Ti1": 0.07}, "spin_polarisation_at_fermi_level_percent": 30, "with_spin_orbit": {"net_spin_moment_μB_per_formula_unit": 0.21}, "without_it_on_the_same_k_points": {"net_spin_moment_μB_per_formula_unit": 0.21}, "list_of_orders": [{"order": "parallel spins", "energy_meV_per_magnetic_atom": 0}, {"order": "no moments", "energy_meV_per_magnetic_atom": 3.4}]}, "structure": {"cell": {"a": 3.126, "c": 35.395}, "sites": [["Ti", "6c", 0, 0, 0.1308], ["Ti", "6c", 0, 0, 0.2662], ["Sn", "3a", 0, 0, 0], ["C", "6c", 0, 0, 0.4312]], "relaxed_in": "r²SCAN", "starting_structure": "a calculated one from the Alexandria database"}, "ground_state": {"method": "r²SCAN", "program": "dft", "energy_above_hull_meV_per_atom": 71}, "notes_on_the_results": {"notes": ["By their coarse meshes of k-points, the list's energies can be several meV off.", "The magnetic order is undecided, since the lowest states are too close to rank with confidence. The values are for one of them. DFT often gives a metal weak moments that the real one lacks, so this one's may not be real.", "No state is clearly lower than this one, of those found from six collinear starts. The list's distances and energies, per magnetic atom, are from rougher runs with fewer k-points, on the structure relaxed from parallel spins. With the full k-points, and relaxed only where that promised a gain, the best other state lies 2.3 meV per magnetic atom higher. One rougher run, whose opposed spins are slight within the atomic spheres, ended 1.9 meV per magnetic atom below parallel spins, and isn't counted among the other states. The atoms that count as magnetic here are half of the Ti.", "Its states at the Fermi level have no value with spin–orbit coupling, since the ground state and the further runs with it and without it don't all have the same net moment, which may or may not be the coupling's doing."]}}